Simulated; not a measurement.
{"material": "amorphous Sb₃₆Se₆₄", "family": "infrared chalcogenide glasses", "design": {"base": "Se", "second": "Sb", "second_percent": 36, "third": null, "third_percent": 0, "fourth": null, "fourth_percent": 0}, "nominal_atomic_percent": {"Sb": 36.0, "Se": 64.0}, "method": "One cell of this glass. A learned potential (a NEP) made a melt of about 100 atoms at 1400 K. The DFT code then cooled it on r²SCAN+rVV10's own forces, from 1200 to 300 K at 14 K/ps under 0.3 GPa, at Γ, with large-core PAW datasets, a cutoff of 300 eV, a smearing of 0.15 eV, steps of 10 fs and a loose convergence of the electrons. It then relaxed the atoms and the volume at 0 K, with its usual datasets. One cell's values scatter about the glass's. The load was chosen to bring six trial glasses near their measured densities when a learned potential cooled them. So fast a quench leaves more disorder than a real glass has, and the composition may really crystallise or unmix. The DFT code calculated the cells in r²SCAN+rVV10 at Γ, without spin. A cell counts as relaxed if no force is over 0.15 eV/Å. A learned potential proposes how the ions follow a strain or a field, and directions in which it slides are pinned. That can leave one cell's modulus a fifth too high. The moduli are Voigt's averages, an upper bound. Neighbours are counted within 0.4 Å of the sum of their covalent radii but not across four-membered rings, and their means are over the atoms. The mean bond length averages each kind of bond's median. The formation energy is from the elements' crystals, in the same build and at the same cutoff but on their own k-meshes, with no correction. The electrons' responses are plain r²SCAN's. ε∞ and the Born charges are by perturbation theory, on a shifted 2×2×2 mesh. The spectrum is the DFT code's, of independent electrons on a 2×2×2 mesh, with the empty bands raised by HSE06's shift. Tauc's line is fitted where α is 100,000 to 400,000 per cm. The index is at 1550 nm, from that spectrum alone. The index leaves out the defects' absorption, below the Tauc gap or under 0.25 eV in r²SCAN. From that cut up to the foot of the range of Tauc's fit, or to 0.2 eV above the cut if that is higher, ε₂ is capped by a curve of Tauc's form, (1 − cut/E)², which is scaled to meet the spectrum there, so that ε₂ falls to zero with no step. That shape is a choice. The cut, and the share of ε₂ that the cap keeps, are the whole glass's. A nearly gapless cell's index can be a fifth from the others'.", "check_against_measurements": "None of these values has been checked against measurements.", "atoms_in_the_cell": {"Sb": 36, "Se": 64}, "density_g_per_cm3": 4.976, "youngs_modulus_gpa": null, "mean_coordination": 2.5, "mean_bond_length_angstrom": 2.603, "formation_energy_ev_per_atom": -0.146, "static_dielectric_constant": 25.085, "refractive_index": 3.123, "tauc_gap_ev": null, "bulk_modulus_gpa": null, "shear_modulus_gpa": null, "electronic_dielectric_constant": 9.769, "hse06_gap_between_levels_at_gamma_ev": 1.641, "failures": [], "structure_relaxed_by_dft": {"cubic_cell_side_angstrom": 14.658, "positions_angstrom": {"Sb": [[11.578, 2.519, 0.912], [1.345, 10.209, 14.408], [10.199, 8.862, 1.776], [3.195, 3.896, 11.611], [12.023, 1.921, 6.004], [14.515, 3.15, 9.527], [13.764, 8.088, 1.972], [3.156, 1.175, 7.938], [0.679, 14.155, 2.111], [14.406, 13.621, 7.648], [8.49, 6.569, 1.822], [8.286, 13.988, 7.711], [7.323, 0.122, 13.952], [5.135, 10.973, 0.997], [9.392, 3.055, 12.201], [13.836, 7.511, 6.107], [9.695, 12.536, 11.608], [4.044, 0.63, 3.777], [7.727, 7.862, 5.334], [14.355, 3.45, 3.736], [10.081, 8.769, 12.38], [0.785, 7.922, 10.222], [4.594, 7.631, 8.126], [11.575, 7.887, 9.182], [6.817, 3.28, 3.644], [9.083, 11.96, 1.766], [6.265, 9.361, 11.846], [12.917, 10.845, 11.132], [0.843, 3.012, 14.317], [7.898, 0.74, 4.525], [12.861, 14.612, 11.213], [3.494, 7.177, 0.957], [6.221, 4.625, 14.502], [2.719, 7.992, 4.7], [11.169, 13.107, 5.137], [9.172, 4.803, 8.877]], "Se": [[2.459, 3.523, 8.83], [14.477, 12.529, 12.202], [4.331, 10.377, 13.282], [2.77, 1.734, 12.965], [0.683, 4.666, 11.704], [13.812, 8.606, 12.127], [6.241, 2.441, 1.25], [11.859, 8.469, 3.729], [1.639, 6.836, 6.792], [4.698, 5.703, 6.37], [10.331, 6.603, 7.335], [7.875, 1.75, 6.965], [0.514, 0.795, 10.48], [4.286, 10.562, 9.568], [7.918, 8.623, 13.831], [6.393, 7.537, 3.11], [11.277, 10.926, 13.338], [7.033, 5.543, 6.348], [5.103, 1.382, 9.706], [9.957, 5.746, 11.057], [6.047, 9.263, 6.724], [2.401, 6.025, 3.039], [10.075, 10.778, 5.499], [1.368, 7.532, 14.231], [9.994, 5.682, 3.739], [9.15, 10.332, 10.294], [7.624, 12.287, 13.154], [0.591, 10.303, 9.021], [12.725, 9.523, 7.427], [12.013, 2.757, 10.875], [7.338, 13.973, 1.819], [3.577, 4.742, 14.476], [5.913, 12.522, 9.994], [13.476, 1.38, 13.974], [6.659, 3.364, 12.348], [10.403, 4.399, 14.149], [11.303, 12.987, 2.52], [12.963, 1.27, 3.58], [5.0, 7.081, 11.686], [13.901, 10.572, 1.214], [10.751, 2.586, 8.891], [6.261, 6.467, 9.771], [2.153, 13.313, 0.014], [13.704, 6.372, 8.95], [4.38, 13.494, 0.802], [8.194, 11.396, 4.243], [9.828, 0.648, 13.616], [0.401, 9.201, 4.401], [5.766, 13.162, 7.466], [3.882, 2.339, 5.745], [1.71, 1.874, 1.977], [2.219, 11.117, 10.621], [8.008, 14.379, 10.199], [11.655, 7.546, 0.153], [12.587, 4.36, 5.62], [13.621, 12.426, 5.447], [2.872, 10.143, 1.972], [14.457, 1.47, 6.88], [4.435, 14.22, 10.949], [13.231, 4.49, 1.625], [9.436, 3.381, 3.458], [5.867, 13.688, 4.859], [2.164, 13.573, 4.17], [12.113, 13.573, 8.809]]}}, "notes_on_the_results": {"why_null": "Values of tauc_gap_ev that aren't known to be sound are left out. Values of youngs_modulus_gpa, bulk_modulus_gpa and shear_modulus_gpa that aren't known to be sound are left out."}, "run_times": ["melt and quench on a learned NEP in LAMMPS, and an anneal on PET-MAD-S 1.6, of which only 4 hot melts are used here, 6 runs (100 atoms): 905 to 1,521 s each on 4 vCPUs (AMD EPYC).", "r²SCAN+rVV10 dynamics in the DFT code, for one of a quench's four stages, 16 runs (100 atoms): 179 to 286 s each on one H100.", "r²SCAN+rVV10 relaxation, 4 runs (100 atoms): 198 to 259 s each on 8 vCPUs (Intel Xeon).", "r²SCAN optical spectrum and HSE06 levels in the DFT code, 4 runs (100 atoms): 306 to 359 s each on 16 vCPUs (Intel Xeon).", "r²SCAN+rVV10 elastic constants in the DFT code, with the ions' moves proposed by the learned potential PET-MAD-S 1.6, 4 runs (100 atoms): 177 to 459 s each on 16 vCPUs (AMD EPYC, Intel Xeon).", "r²SCAN response to a field in the DFT code, 4 runs (100 atoms): 21 to 33 s each on one H100.", "r²SCAN+rVV10 force constants in the DFT code, along moves proposed by the learned potential PET-MAD-S 1.6, 4 runs (100 atoms): 114 to 183 s each on 16 vCPUs (AMD EPYC)."]}